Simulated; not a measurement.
{"formula": "Y3Mg8", "space_group": "R-3m", "property": "relaxed structure and formation energy", "method": {"name": "r²SCAN", "program": "dft", "known_error": "On alloys and other crystals with few anions or none in our tests, it missed measured formation enthalpies by 0.05 eV per atom and volumes by 1.5% on average. Its competing phases and elements may have used one too. Put on one zero, their energies agreed within 0.13 meV per atom in nine of ten, but about one magnetic run in fifty ended in another state."}, "notes": ["A learned potential took the relaxation's first steps, and DFT finished it. No distortion of lower symmetry was looked for, except any that an order of spins or orbitals brings, so the crystal may be unstable against one.", "The hull is built from a list of measured and predicted phases of these elements, in the same method. Most of those were relaxed by a learned potential and then loosely by DFT, which in a few left the potential's cell as it was.", "In our tests the cohesive energies of 22 transition metals missed by 0.4 eV per atom on average, and a compound carries its elements' errors in proportion.", "The states at the Fermi level are averaged over about 0.1 eV.", "A label such as Y1 counts that element's sites, in the structure's order.", "The formation energy is relative to hcp Y (ferromagnetic in r²SCAN, unlike the real metal; the moments lower it by about 40 meV per atom) and hcp Mg.", "Our list of phases has no other structure of this formula, so none was compared."], "structure": {"cell": {"a": 5.191, "c": 35.258}, "sites": [["Y", "3a", 0, 0, 0], ["Y", "6c", 0, 0, 0.4513], ["Mg", "6c", 0, 0, 0.0887], ["Mg", "6c", 0, 0, 0.1761], ["Mg", "6c", 0, 0, 0.2725], ["Mg", "6c", 0, 0, 0.3621]], "relaxed_in": "r²SCAN", "before_relaxation": {"source": "a calculated one from the Alexandria database", "space_group": "R-3m", "cell": {"a": 5.187, "c": 35.463}, "sites": [["Y", "3a", 0, 0, 0], ["Y", "6c", 0, 0, 0.4516], ["Mg", "6c", 0, 0, 0.0882], ["Mg", "6c", 0, 0, 0.1757], ["Mg", "6c", 0, 0, 0.2726], ["Mg", "6c", 0, 0, 0.3626]]}}, "values": {"formation_energy_eV_per_atom": -0.077, "energy_above_hull_meV_per_atom": 23, "cohesive_energy_eV_per_atom": 2.44, "band_gap_eV": 0.0, "states_at_fermi_level_per_eV_per_atom": 0.5, "unenhanced_sommerfeld_coefficient_mJ_per_K2_per_mol_of_atoms": 1.17, "density_g_per_cm3": 2.79, "volume_Å3_per_atom": 24.93, "magnetic_order": "none", "dimensions_of_bonding": 3, "is_polar": false, "nearest_neighbours_Å": {"Mg–Mg": 3.07, "Y–Mg": 3.13}, "neighbours": {"Y1": "14 Mg (2 at 3.13, 6 at 3.16 and 6 at 3.69 Å)", "Y2": "13 Mg at 3.15 to 3.63 Å and 1 Y at 3.43 Å", "Mg1": "7 Mg (1 at 3.08, 3 at 3.15 and 3 at 3.67 Å) and 4 Y (1 at 3.13 and 3 at 3.17 Å)", "Mg2": "5 Mg (3 at 3.07, 1 at 3.08 and 1 at 3.40 Å) and 6 Y (3 at 3.30 and 3 at 3.63 Å)", "Mg3": "8 Mg at 3.15 to 3.40 Å and 6 Y (3 at 3.61 and 3 at 3.69 Å)", "Mg4": "4 Y (1 at 3.15 and 3 at 3.16 Å) and 10 Mg (4 at 3.16 to 3.20 and 6 at 3.62 to 3.67 Å)"}, "lowest_mixture_of_other_formulas": [{"formula": "YMg3", "space_group": "Fm-3m", "share_of_atoms": 0.727, "formation_energy_eV_per_atom": -0.097, "structure_is_from": "the Materials Project"}, {"formula": "YMg2", "space_group": "P6_3/mmc", "share_of_atoms": 0.273, "formation_energy_eV_per_atom": -0.108, "structure_is_from": "the Materials Project"}], "energy_above_that_mixture_meV_per_atom": 23}, "notes_on_the_results": {"notes": ["The relaxed crystal is itself among the listed phases, one from Alexandria.", "Weak moments appear on a coarse mesh of k-points, but not on the finest."]}, "run_times": {"relaxation_and_ground_state": ["The learned potential PET-MAD, first guess at the structure, which DFT may not use (11 atoms): 11 s on 4 vCPUs (Intel Xeon).", "r²SCAN single point, 10 runs (11 atoms): from 7 s (121 k-points, light settings) to 20 s (121 k-points, spin-polarised, light settings) on 4 vCPUs (AMD EPYC), summing to 2.6 min.", "r²SCAN single point, 6 runs (spin-polarised): from 16 s (22 atoms, 72 k-points, light settings) to 39 s (22 atoms, 98 k-points, light settings) on 16 vCPUs (AMD EPYC), summing to 2.7 min.", "r²SCAN relaxation (11 atoms, 147 k-points, spin-polarised, 5 steps): 9 s on 16 vCPUs (AMD EPYC).", "r²SCAN single point with band energies (11 atoms, 200 k-points, bands at 88 k-points): 9 s on 16 vCPUs (AMD EPYC).", "Together these used 60 vCPU-minutes."]}}